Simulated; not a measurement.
{"formula": "Y4GeSb2Te", "space_group": "P2/m", "property": "band gap", "method": {"name": "HSE06, without phonons or spin–orbit coupling, but for the values that name the coupling", "program": "dft", "known_error": "In our tests HSE06 closed several narrow gaps, of up to 0.3 eV, and an optical one of 0.75 eV. A zero can also be false where the real crystal has a lower symmetry."}, "notes": ["The calculation keeps the crystal's symmetry, so it could miss a gap that needs orbitals or charges to order, or atoms to pair."], "structure": {"cell": {"a": 7.457, "b": 4.31, "c": 7.486, "beta": 109.26}, "sites": [["Y", "2m", 0.2476, 0, 0.7653], ["Y", "2n", 0.2389, 0.5, 0.2345], ["Ge", "1a", 0, 0, 0], ["Sb", "1e", 0.5, 0.5, 0], ["Sb", "1g", 0.5, 0, 0.5], ["Te", "1f", 0, 0.5, 0.5]], "relaxed_in": "r²SCAN+rVV10", "starting_structure": "a calculated one from the Alexandria database"}, "values": {"band_gap_eV": 0.0, "band_gap_with_spin_orbit_eV": 0.0}, "ground_state": {"method": "r²SCAN+rVV10", "program": "dft", "energy_above_hull_meV_per_atom": 33, "band_gap_eV": 0.0, "band_gap_with_spin_orbit_eV": 0.0, "magnetic_order": "none"}, "notes_on_the_results": {"notes": ["When HSE06 is made self-consistent with spin–orbit coupling, there is still no gap."]}, "run_times": {"this_property": ["HSE06 single point with band energies (8 atoms, 80 k-points, bands at 6 k-points): 30 s on 16 vCPUs (AMD EPYC).", "r²SCAN+SOC single point with band energies (8 atoms, 120 k-points, with a search for the band edges over many further k-points): 15 s on 16 vCPUs (AMD EPYC).", "HSE06+SOC single point with band energies (8 atoms, 80 k-points, bands at 2 k-points): 2.0 min on 32 vCPUs (AMD EPYC).", "r²SCAN single point (8 atoms, 48 k-points): 9 s on 4 vCPUs (AMD EPYC).", "r²SCAN single point (8 atoms, 384 k-points): 9 s on 16 vCPUs (AMD EPYC).", "r²SCAN single point with band energies (8 atoms, 224 k-points, bands at 311 k-points): 13 s on 16 vCPUs (AMD EPYC).", "Together these used 82 vCPU-minutes."]}}